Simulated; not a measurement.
{"formula": "Ti5Fe6Al", "space_group": "Immm", "property": "magnetic ground state among collinear orders", "method": {"name": "r²SCAN", "program": "dft", "known_error": "On metals of V to Ni other than oxides and halides in our tests, it told rightly whether a magnet has a net moment or is an antiferromagnet in 82 of 96, made strong magnets' net moments 14% too large on average, and gave moments to 13 of 22 that have no magnetic order. Its competing phases and elements may have used any of our builds. Put on one zero, their energies agreed within 0.13 meV per atom in nine of ten, but about one magnetic run in fifty ended in another state."}, "notes": ["r²SCAN puts the magnetic metals Cr, Fe and Co too low in energy beside many of their compounds, so one that has been made can seem unstable, most of all where that element is among its competing phases."], "values": {"magnetic_order": "none", "kind_of_order_is_decided_in_this_method": true, "net_moment_μB_per_formula_unit": 0.0}, "structure": {"cell": {"a": 4.122, "b": 5.844, "c": 12.384}, "sites": [["Ti", "2a", 0, 0, 0], ["Ti", "4i", 0, 0, 0.3395], ["Ti", "4j", 0.5, 0, 0.1684], ["Fe", "4h", 0, 0.2551, 0.5], ["Fe", "8l", 0, 0.248, 0.168], ["Al", "2d", 0.5, 0, 0.5]], "relaxed_in": "r²SCAN", "starting_structure": "a calculated one from the Alexandria database"}, "ground_state": {"method": "r²SCAN", "program": "dft", "energy_above_hull_meV_per_atom": 19}, "notes_on_the_results": {"notes": ["This is the lowest state found from 15 collinear starts. With the two compared states relaxed and with the full k-points, the best magnetic state is ferrimagnetic, with moments of up to 2.1 μB, and lies 47 meV per Fe higher."]}}